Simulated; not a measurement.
{"formula": "GaPSe3S", "space_group": "P1", "property": "refractive index and optical absorption", "method": {"name": "r²SCAN+rVV10 by independent particles, moved to HSE06's gap, without excitons, local fields, phonons or spin–orbit coupling", "program": "dft", "known_error": "In our tests on 54 crystals with direct gaps over 1.2 eV, it missed the refractive index measured below the gap by 3% on average, while Abbe numbers were about a quarter too high, and absorption near the edge was often only half the measured."}, "notes": ["The onsets share the error of HSE06's gap. In our tests on 150 semiconductors to which it gave 1 to 4 eV, HSE06 missed the measured gap by 0.3 eV on average, and was up to about 1 eV too narrow in ionic ones.", "Coordinates of k are in the reciprocal axes of the conventional cell.", "The remaining notes are on the crystal's structure and ground state.", "The gap in r²SCAN+rVV10 is typically 20 to 30% too narrow, by our tests."], "caution": "Some of these results are doubtful; see the notes after them.", "structure": {"cell": {"a": 5.661, "b": 5.732, "c": 6.074, "alpha": 118.14, "beta": 116.98, "gamma": 89.82}, "sites": [["Ga", "1a", 0, 0, 0], ["P", "1a", 0.2413, 0.7492, 0.5071], ["Se", "1a", 0.3675, 0.405, 0.2536], ["Se", "1a", 0.5888, 0.1162, 0.7542], ["Se", "1a", 0.8767, 0.8496, 0.2528], ["S", "1a", 0.1428, 0.6465, 0.7424]], "relaxed_in": "r²SCAN+rVV10", "starting_structure": "a calculated one from the Open Quantum Materials Database"}, "values": {"refractive_index_at_long_wavelengths": 2.55, "electronic_permittivity": 6.49, "refractive_index_at_589_nm": 2.72, "refractive_index_at_589_nm_by_polarisation": {"at 26° from c": 2.67, "at 35° from b": 2.73, "at 21° from a": 2.76}, "birefringence_at_long_wavelengths": 0.092, "birefringence_at_589_nm": 0.095, "abbe_number": null, "onset_of_direct_absorption_at_1_per_μm_eV": 3.17, "onset_above_band_gap_eV": 0.76, "onset_of_direct_absorption_at_10_per_μm_eV": 3.54, "direct_absorption_at_589_nm_per_μm": 0, "efficiency_of_an_ideal_solar_cell_0.5_μm_thick_by_direct_absorption_percent": 2.7}, "ground_state": {"method": "r²SCAN+rVV10", "program": "dft", "energy_above_hull_meV_per_atom": 0, "magnetic_order": "none"}, "notes_on_the_results": {"notes": ["Every transition is moved up by 0.66 eV, which makes the least direct gap 2.90 eV, as in HSE06. The band gap in HSE06 is 2.40 eV, and without phonons nothing is absorbed between the two.", "The transition across r²SCAN+rVV10's least direct gap, at the zone-boundary point k = (0, 0, 0.5), is weak: its Kane energy 2|p|²/m is 0.02 eV, as a mean over polarisations. The first transition at that point whose mean Kane energy is 1 eV or more lies 1.45 eV higher.", "Some polarisation reaches 1 per μm at 3.10 eV, and at 3.23 eV all of them do, a spread of 0.13 eV. The first polarisation lies at 65° from c and the last at 15° from b, 90° apart.", "Up to 10 eV, the mean ε₂, smoothed, has peaks of 11 at 5.4 eV and 6.7 at 8.1 eV.", "The mean index rises by 0.1513 from 656 to 486 nm, for an Abbe number of 11.4, which doesn't count, since with phonons the crystal would absorb some of that light across its indirect gap.", "Sunlight (AM1.5G) offers 7.5 mA/cm² above the band gap of 2.40 eV, of which a film 500 nm thick on a mirror, with no reflection at its front, absorbs 1.4 by direct transitions. With only the radiative loss of a perfect absorber with that gap, a film's efficiency would be 2.7%. With so indirect a gap a real film also absorbs with a phonon's help, as silicon does, and could be far more efficient."]}, "run_times": {"this_property": ["HSE06 single point with band energies (6 atoms, 4×4×4 k-mesh, bands at 3 k-points): 25 s on 16 vCPUs (AMD EPYC).", "r²SCAN+rVV10 single point with independent-particle optics, 2 runs (6 atoms, 120 k-points): 42 s (1 k-point for the optics, 12 empty bands) and 7.6 min (28 empty bands) on 4 vCPUs (AMD EPYC).", "Together these used 40 vCPU-minutes."]}}